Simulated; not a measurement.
{"formula": "Pd6Cu2In", "space_group": "C2/m", "property": "electric field gradients and quadrupole couplings", "method": {"name": "r²SCAN", "program": "our DFT code", "known_error": "In our tests on 74 crystals, 83 quadrupole couplings of various elements lay typically 10% from the measured ones, and within 25% four times in five, though small ones can be far off."}, "notes": ["The gradients are for atoms at rest. Vzz is the tensor's principal value of largest size. A coupling is the size of eQVzz/h, for the isotope's tabulated quadrupole moment Q (Stone, IAEA, INDC(NDS)-0833, 2021). A site's number counts its element's sites in the structure's order.", "Spin–orbit coupling is left out, which can move the gradients at and beside In. In our tests it moved some heavy elements' by next to nothing, and Bi's in Bi₂Se₃ by over half."], "caution": "Some of these results are doubtful; see the notes after them.", "values": {"sites": {"Pd1": {"Vzz_1e21_V_per_m2": 3.56, "asymmetry": 0.32, "isotope": "105Pd", "quadrupole_coupling_size_MHz": 56.9, "highest_NQR_line_MHz": 16.7}, "Pd2": {"Vzz_1e21_V_per_m2": -1.71, "asymmetry": 0.05, "isotope": "105Pd", "quadrupole_coupling_size_MHz": 27.2, "highest_NQR_line_MHz": 8.16}, "Pd3": {"Vzz_1e21_V_per_m2": 5.1, "asymmetry": 0.31, "isotope": "105Pd", "quadrupole_coupling_size_MHz": 81.4, "highest_NQR_line_MHz": 24.0}, "Cu": {"Vzz_1e21_V_per_m2": -1.11, "asymmetry": 0.45, "Vzz_axis": "at 47° to its shortest bond (to Pd)", "isotope": "63Cu", "quadrupole_coupling_size_MHz": 5.92, "highest_NQR_line_MHz": 3.06}, "In": {"Vzz_1e21_V_per_m2": -5.47, "asymmetry": 0.12, "isotope": "115In", "quadrupole_coupling_size_MHz": 102, "highest_NQR_line_MHz": 17.0}}}, "structure": {"cell": {"a": 8.433, "b": 3.989, "c": 8.141, "beta": 104.7}, "sites": [["Pd", "4i", 0.0045, 0, 0.3309], ["Pd", "4i", 0.334, 0, 0.4463], ["Pd", "4i", 0.3374, 0, 0.1116], ["Cu", "4i", 0.3218, 0, 0.7665], ["In", "2a", 0, 0, 0]], "relaxed_in": "r²SCAN", "starting_structure": "a calculated one from the Alexandria database"}, "ground_state": {"method": "r²SCAN", "program": "our DFT code", "energy_above_hull_meV_per_atom": 43, "magnetic_order": "none"}, "notes_on_the_results": {"notes": ["By Löwdin's projections, Cu's d orbitals hold 9.78 electrons, and dxy + dx²−y² − (dxz + dyz)/2 − dz² is 0.00, with z along the axis of Vzz. These counts move charge from anions to cations, so they compare only between sites with like neighbours, and to about 0.03 electron. A positive imbalance makes Vzz more positive, but uneven p orbitals, which aren't counted, often outweigh it.", "The gradient at Pd1, Pd2 and Pd3 is what is left of large parts that cancel. In our repeats of gradients over 0.3 × 10²¹ V/m² that passed our other checks, our DFT code's and VASP's sizes differed by over a quarter at 3 of 36 sites of Pd and 12 of 55 of Pt.", "At Pd1, Pd2, Pd3 and In, a coarser mesh of k-points may change the gradient by up to a quarter, or by 0.04 × 10²¹ V/m² where it is small."]}, "run_times": {"this_property": ["Our DFT code, r²SCAN single point with electric field gradients, 2 runs (9 atoms): 18 s (1,512 k-points) and 49 s (3,072 k-points) on 16 vCPUs (AMD EPYC).", "Our DFT code, r²SCAN single point (9 atoms, 675 k-points): 21 s on 16 vCPUs (AMD EPYC).", "Together these used 23 vCPU-minutes."]}}